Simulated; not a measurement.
{"formula": "LiSiBO4", "space_group": "I-4", "property": "elastic stiffness", "method": {"name": "r²SCAN, from the stresses under strains of about 1% with the atoms relaxed, at 0 K", "program": "dft", "known_error": "In our tests of r²SCAN on semiconductors and insulators without moments, the bulk modulus was typically 6% from the measured one (167 crystals), and the shear modulus 4%, mostly too high (57)."}, "notes": ["The constants are the independent ones, in Voigt's notation, with x along a and y in the plane of a and b.", "The first three moduli are a polycrystal's, as Hill's means of Reuss's and Voigt's bounds, and they give the sound speeds and the Debye temperature. The hydrostatic bulk modulus is a single crystal's, in the limit of zero pressure. The minimum conductivity is Cahill's estimate of what vibrations alone would carry in the same solid fully disordered, at high temperature, and isn't the crystal's.", "An elastically stable crystal can still have unstable vibrations.", "The remaining notes are on the crystal's structure and ground state.", "The gap in r²SCAN is typically 20 to 30% too narrow, by our tests."], "values": {"bulk_modulus_GPa": 102, "shear_modulus_GPa": 76.8, "young_modulus_GPa": 184, "poisson_ratio": 0.2, "elastically_stable": true, "elastic_constants_GPa": {"C11": 196, "C12": 22.2, "C13": 77.1, "C33": 184, "C44": 92.6, "C66": 80.4, "C16": -3.6}, "density_g_per_cm3": 2.77, "hydrostatic_bulk_modulus_GPa": 102, "bulk_modulus_bounds_GPa": [102, 103], "shear_modulus_bounds_GPa": [73.9, 79.7], "universal_anisotropy_index": 0.4, "bulk_over_shear_modulus": 1.33, "young_moduli_along_x_y_z_GPa": [162, 162, 129], "linear_compressibilities_along_x_y_z_per_TPa": [3.79, 3.79, 2.26], "longitudinal_sound_speed_km_per_s": 8.6, "transverse_sound_speed_km_per_s": 5.27, "mean_sound_speed_km_per_s": 5.81, "debye_temperature_K": 820, "minimum_lattice_thermal_conductivity_W_per_m_K": 2.4}, "structure": {"cell": {"a": 4.391, "c": 6.829}, "sites": [["Li", "2a", 0, 0, 0], ["Si", "2b", 0, 0, 0.5], ["B", "2c", 0, 0.5, 0.25], ["O", "8g", 0.1552, 0.2719, 0.3719]], "relaxed_in": "r²SCAN", "starting_structure": "a calculated one from the Materials Project"}, "ground_state": {"method": "r²SCAN", "program": "dft", "energy_above_hull_meV_per_atom": 0, "magnetic_order": "none"}, "run_times": {"this_property": ["r²SCAN relaxation in a fixed cell for the elastic constants, 5 runs (7 atoms, 300 k-points): from 7 s (1 step) to 35 s (5 steps) on 4 vCPUs, summing to 82 s."]}}